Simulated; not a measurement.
{"formula": "CaV2O6", "space_group": "C2/m", "property": "point defect", "of": {"defect": "V on Ca's site"}, "method": {"name": "r²SCAN supercell at one k-point, searched from several starting structures in PBEsol, relaxed in VASP, given its energies by single points in our DFT code, corrected for its size, and set against HSE06's band edges", "program": "VASP 6.6.1 for the supercells' structures, with our DFT code for their energies, our DFT code for the band edges and the permittivity, and pydefect 0.10.1 for the correction", "known_error": "This sort of defect wasn't checked systematically, but donors' levels deeper than 0.1 eV were 0.4 eV from measured ones on average, and anion vacancies' 0.6 eV; formation energies were 0.5 eV off for Schottky and Frenkel pairs, nearly all in halides, and a like calculation of neutral oxygen vacancies was 0.8 eV off. All those tests but the oxygen vacancies' had VASP's energies for the supercells, and not our DFT code's. The cells weren't relaxed again in our DFT code, which would usually change the energies only slightly. A capture's relaxation and emission peak are more sensitive to that."}, "notes": ["Charges from +3 to −3 were calculated, in a supercell of 54 atoms whose images lie 9.5 Å apart. There, at one mean-value k-point, away from Γ, VASP relaxed 38 defect structures with PBEsol, and then, with r²SCAN, the best at each charge that the defect held. A relaxation stops, often at its first step in the second functional, once it is predicted to gain under 4 meV more in the first or 8 meV in the second, and that gain is counted. One that runs out of steps may have up to 50 meV left. The size correction (after Kumagai and Oba) uses a static permittivity of 7.4 to 17.5 by axis.", "Where V has a partly filled d or f shell, its levels are less sure, since r²SCAN misplaces such a shell.", "The remaining notes are on the crystal's structure and ground state.", "A crystal with this formula and space group has been made, but this one began from another, predicted structure, and needn't have the same arrangement of atoms.", "In our tests on thirteen oxides of pentavalent V, the gap in r²SCAN was from 13% narrower than the measured one to 30% wider, and more often wider."], "caution": "Some of these results are doubtful; see the notes after them.", "structure": {"cell": {"a": 10.111, "b": 3.636, "c": 7.131, "beta": 103.51}, "sites": [["Ca", "2a", 0, 0, 0], ["V", "4i", 0.2362, 0, 0.6712], ["O", "4i", 0.0901, 0, 0.7282], ["O", "4i", 0.246, 0, 0.3964], ["O", "4i", 0.36, 0, 0.874]], "relaxed_in": "r²SCAN", "starting_structure": "a calculated one from the Alexandria database"}, "values": {"host_band_gap_eV": 4.51, "stable_charges": [3, 2, 1, 0, -1], "transition_levels": [{"charges": "+3/+2", "above_valence_band_eV": 1.38, "below_conduction_band_eV": 3.13}, {"charges": "+2/+1", "above_valence_band_eV": 2.18, "below_conduction_band_eV": 2.33}, {"charges": "+1/0", "above_valence_band_eV": 3.25, "below_conduction_band_eV": 1.26}, {"charges": "0/-1", "above_valence_band_eV": 3.84, "below_conduction_band_eV": 0.67}], "formation_energy_with_fermi_level_at_valence_band_top_eV": {"+3": -5.92, "+2": -4.55, "+1": -2.37, "0": 0.88, "-1": 4.72}, "formation_energy_with_fermi_level_in_mid_gap_eV": -0.11, "growth_for_these_energies": {"favours_the_defect": "most", "chemical_potentials_from_elements_at_0_K_eV": {"V": -4.54, "Ca": -6.13}, "in_equilibrium_with": ["solid Ca₂V₂O₇ from the Materials Project", "solid V₆O₁₃ from the Materials Project"]}, "opposite_growth": {"chemical_potentials_from_elements_at_0_K_eV": {"V": -6.02, "Ca": -6.72}, "in_equilibrium_with": ["O₂ gas at 1000 K and 1 bar", "solid Ca₂V₂O₇ from the Materials Project"], "adds_to_formation_energy_eV": 0.89}, "unpaired_electrons": {"+3": 0, "+2": 1, "+1": 2, "0": 3, "-1": 4}, "capture_of_a_carrier": {"charge_before": 2, "captures": "electron", "zero_phonon_line_eV": 2.33, "relaxation_energy_eV": 0.53, "mean_phonon_energy_meV": 71, "huang_rhys_factor": null, "classical_barrier_to_nonradiative_capture_eV": null, "emission_peak_if_radiative_eV": 1.8, "emission_width_at_300_K_eV": 0.49}}, "ground_state": {"method": "r²SCAN", "program": "our DFT code", "energy_above_hull_meV_per_atom": 0, "magnetic_order": "none"}, "notes_on_the_results": {"notes": ["Aligned by the mean electrostatic potential, HSE06's valence-band top lies 0.72 eV below r²SCAN's, and its conduction-band bottom 0.63 eV above r²SCAN's, whose gap is 3.16 eV with the supercell's settings. Unless it is said below, a deep level stays put while those edges move, so its depth changes by that edge's shift.", "The formation energies and levels are from single points in our DFT code with r²SCAN, at the same k-point, on the structures that VASP relaxed: the perfect cell's and the defect's at charges of +3, +2, +1, 0 and −1. The elements' energies are our DFT code's too, as the chemical potentials are. The structures, the spins, the orbitals that decide which states count and the relaxation that follows a capture are VASP's. So are r²SCAN's own gap and band edges above, and the energy by which the perfect crystal traps a carrier, which therefore compares only roughly with the energies here.", "At a charge of +3, it has 6 O at 1.75 to 2.14 Å, where Ca had 6 O at 2.34 Å. At a charge of +2, with one unpaired electron and 67% of the atoms' spin on one V, it has 6 O at 1.80 to 2.12 Å, where Ca had 6 O at 2.34 Å. At a charge of +1, with two unpaired electrons and 64% of the atoms' spin on one V, it has 6 O at 1.97 to 2.01 Å, where Ca had 6 O at 2.34 Å. At a charge of 0, with three unpaired electrons and 53% of the atoms' spin on one V, it has 6 O at 2.02 Å, where Ca had 6 O at 2.34 Å. At a charge of −1, with four unpaired electrons and 38% of the atoms' spin on one V, it has 6 O at 2.00 to 2.04 Å, where Ca had 6 O at 2.34 Å.", "At a charge of +2 the defect can capture an electron from the conduction-band bottom, which frees 2.33 eV. The atoms then move, by 2.1 amu^½ Å in mass-weighted distance, and give 0.53 eV to phonons, so the emission peaks at 1.80 eV. Of that relaxation, 0.27 eV is the correction for the cell's size, mostly for the ions' polarisation beyond it. The motion and its forces are only those within the cell. By the forces that set off that motion, the phonons' mean energy is 71 meV. That makes the band 0.46 eV wide at half its height in the cold, and 0.49 eV at 300 K. The classical barrier to capture and the Huang–Rhys factor are too sensitive to the small forces that were left on the initial structure to be given. Any error in HSE06's gap passes into these energies. Stiff modes rule the phonons' mean energy, so a Huang–Rhys factor made from it would be a lower bound. This isn't the light of a transition within V's own d or f shells, which wasn't calculated. The electron is taken from its band's edge, though by this method it first traps itself in this crystal, by 0.58 eV, which would lower the zero-phonon line by as much. In our tests in GaN, this method's emission peaks were 0.15 to 0.9 eV too low.", "O₂ is taken as no richer than at 1000 K and 1 bar, and all else is at 0 K. With the Fermi level less than 2.37 eV above the valence-band top its energy is below zero, so it would form until it had pushed the Fermi level back.", "By this method, the last electron at a charge of −1 is bound hardly more deeply, if at all, than one that traps itself in the perfect crystal, which gains 0.58 eV with its self-interaction avoided. So it may belong or pass to the host, and that charge may not be stable. Only the nearest neighbours are listed, so longer bonds may be left out. In such a compound of V, HSE06's gap may be too wide as well as too narrow, and the levels' depths err with it. The edges' error also passes into the formation energies of charged states, and of those with a shallow or localised carrier."]}, "run_times": {"this_property": ["Our DFT code, r²SCAN single point (9 atoms, 100 k-points): 7 s on 4 vCPUs (AMD EPYC).", "Our DFT code, HSE06 single point with band energies (9 atoms, 50 k-points, bands at 4 k-points): 43 s on 16 vCPUs (AMD EPYC).", "Our DFT code, r²SCAN single point with band energies (9 atoms, 162 k-points, bands at 4 k-points): 7 s on 4 vCPUs (AMD EPYC).", "Our DFT code, r²SCAN DFPT Γ-point phonons, permittivity and Born charges with their ground state (9 atoms, 100 k-points, further k-points of its own for the field's response): 17 s on 16 vCPUs (AMD EPYC).", "pydefect, finite-size charge corrections, 40 runs: 2 to 4 s each on 4 vCPUs, summing to 94 s.", "Our DFT code, r²SCAN single point, 6 runs (54 atoms, 1 k-point): from 22 s to 45 s (spin-polarised, charged cell) on 4 vCPUs (Intel Xeon), summing to 3.5 min.", "Its runs, timed or not, include those on the perfect crystal, and any on an element, but not those behind its hull of competing phases."]}}